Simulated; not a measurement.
{"formula": "LiErSe2", "space_group": "R-3m", "property": "lattice thermal conductivity", "of": {"temperature_K": 600}, "method": {"name": "the phonons' Boltzmann equation with three-phonon, four-phonon and isotope scattering, and wave-like tunnelling between branches, on forces from r²SCAN", "program": "Our DFT code, phono3py 4.13 and FourPhonon 1.3, with our own scripts for the force constants", "known_error": "In our tests near 300 K, some in PBEsol, crystals that were too anharmonic for this method or had imaginary modes came out at 0.3 to 4 times the measured value."}, "notes": ["The crystal is taken as perfectly ordered, and any mixing of its elements on one kind of site, as in a solid solution, would usually lower the conductivity, and greatly if their masses differ widely.", "Wavevectors q are in the reciprocal axes of the conventional cell.", "Our tests of these vibrations against measurement had no crystal with a partly filled 4f shell in the core.", "The remaining notes are on the crystal's structure and ground state.", "Er is calculated as trivalent, with its 4f electrons held in the core, so their moment and levels are left out. Its PAW file is pslibrary's, regenerated with an added f projector that was set by agreement with VASP.", "The gap in r²SCAN is usually too narrow, but the 4f levels that are left out, above all Pr's and Tb's, can really lie inside a wide gap, and make the real one narrower still."], "caution": "Some of these results are doubtful; see the notes after them.", "values": {"conductivity_W_per_m_K": null}, "structure": {"cell": {"a": 4.019, "c": 19.422}, "sites": [["Li", "3a", 0, 0, 0], ["Er", "3b", 0, 0, 0.5], ["Se", "6c", 0, 0, 0.2498]], "relaxed_in": "r²SCAN", "starting_structure": "a calculated one from the Materials Project"}, "ground_state": {"method": "r²SCAN", "program": "our DFT code", "energy_above_hull_meV_per_atom": 0, "magnetic_order_without_4f_moments": "none"}, "notes_on_the_results": {"notes": ["The conductivity isn't settled, since at 600 K the calculated widths of its phonons are on average 33.4% of their frequencies, counting none as over 100%, and we trust this perturbation theory only up to 8%. Without four-phonon scattering, whose calculated rates are unsure once they are so high, the mean width would be 6.6%. The fitted force constants give no imaginary phonon.", "The solution itself came to 0.86 W/(m K), as a mean over directions. That and the figures below may be far off, and count as no values. In our tests, crystals that were too anharmonic mostly came out at 0.4 to 0.9 times their measured conductivities, but CuI at 4 times. The force constants were fitted to the forces in 108 randomly displaced supercells, with Born charges found by perturbation theory in our DFT code with r²SCAN.", "By direction, the solution came to 1.05 W/(m K) in the plane of a and b, and 0.47 along c.", "The heat capacity is 1.81 MJ/(m³ K). In displacements as large as classical thermal motion's, the cubic forces are 29% of the harmonic ones. The strongest bonds set that figure, which says little of a loosely held atom. Over all the modes, most of which carry little heat, the phonons' widths are on average 33.4% of their frequencies, and would be 6.6% without four-phonon scattering. Four-phonon collisions make 26% of the scattering of those that carry the heat.", "Half of the heat is carried by phonons below 56 cm⁻¹, and nine tenths below 93, in a spectrum that reaches 318. Half is carried by free paths of over 4.5 nm, in modes that hold 2.5% of the heat capacity. Half is carried by phonons that are faster than 2.0 km/s, and half by those that live longer than 2.4 ps. These medians follow whichever modes still carry the heat, so more scattering can raise them. Those figures are of the mean over directions. In the worst one, half of the heat is carried by modes that hold 0.23% of the heat capacity, and the carriers' velocities have a median component that way of 1.6 km/s, and their lifetimes a median of 4.5 ps. In the best, those are 1.7%, 1.5 km/s and 2.2 ps.", "By frequency, in steps of 20 cm⁻¹ from zero, the shares of the heat are 9, 21, 25, 24, 13, 1 and 2%, with 4% above 140. By branch, counted from the lowest at each wavevector, the first 6 carry 12, 44, 38, 1, 1 and 1%, and the other 6 together 4%.", "These are the 8 modes with the largest shares of the heat on this mesh of 3,249 wavevectors, each with its number of equivalent wavevectors, its frequency, speed and lifetime, and their joint share: branch 3 at q = (1/19, 0, 0), ×6, 21 cm⁻¹, 4.1 km/s, 13 ps, 4.4%; branch 2 at q = (1/19, 0, 1/3), ×6, 17 cm⁻¹, 2.2 km/s, 23 ps, 2.2%; branch 3 at q = (0, 0, 1/3), ×2, 19 cm⁻¹, 3.3 km/s, 20 ps, 1.9%; branch 2 at q = (2/19, 0, 1/3), ×6, 27 cm⁻¹, 2.2 km/s, 20 ps, 1.4%; branch 2 at q = (0, 1/19, 1/3), ×6, 17 cm⁻¹, 2.3 km/s, 14 ps, 1.4%; branch 2 at q = (1/19, 0, 0), ×6, 12 cm⁻¹, 2.5 km/s, 12 ps, 1.4%; branch 2 at q = (1/19, 1/19, 2/3), ×12, 32 cm⁻¹, 2.0 km/s, 12 ps, 1.3%; branch 1 at q = (1/19, 0, 1/3), ×6, 17 cm⁻¹, 2.2 km/s, 11 ps, 1.1%. The modes nearest Γ also stand for the longer waves that the mesh misses, so their shares, and those of the lowest frequencies, depend on the mesh. The four-phonon rates are sampled at random, so the lifetime and share of a mode that is scattered mostly that way can be far off.", "It would be 42% higher without four-phonon scattering, the same with one isotope of each element, and the same by relaxation times. Tunnelling between modes gives 20% of it, or 0.17 W/(m K), which is left out of the shares of the heat above. Our own correction for the longest sound waves, which phono3py's mesh samples poorly, gives 5% of the conductivity. In grains of 100 nm, whose walls scatter every phonon, it is 0.79 W/(m K), or 92% as much. Of the heat in those grains, tunnelling aside, half is carried below 59 cm⁻¹ and nine tenths below 95, and the lowest three branches carry 93%. With the bulk crystal's tunnelling, the conductivity within such a grain is 0.98 W/(m K) along a, 0.98 along b and 0.42 along c. Tunnelling isn't calculated again for the mean values without four-phonon scattering, with one isotope of each element and in grains, but is held at 0.17 W/(m K).", "By the fitted force constants, the lowest optical mode at Γ is 119 cm⁻¹, moving the atoms mostly perpendicular to c, with 47% of its kinetic energy on Er, 39% on Se and 14% on Li; and the lowest mode of the waves that double the cell, at q = (0, 0, 3/2), is 31 cm⁻¹, moving the atoms mostly perpendicular to c, with 58% of its kinetic energy on Er and 42% on Se. Under 40 cm⁻¹ the fit can be off by tens of cm⁻¹, and can hide a weak instability.", "At 600 K its phonons are strongly damped. Heat then also shifts their frequencies, which is left out, and can change the value by a third or more. The 4f levels of Er, which scatter phonons and hold heat in a real crystal, are left out.", "A separate calculation of its harmonic spectrum, by frozen waves, found no imaginary mode at its own wavevectors.", "The remaining notes are on the crystal's structure and ground state.", "Learned potentials relaxed some other structures of this formula and put them higher, and DFT didn't calculate them, so one may still be lower."]}, "run_times": {"this_property": ["Drawing of randomly displaced supercells: 1 s on 4 vCPUs (AMD EPYC).", "Our DFT code, r²SCAN single point, 106 runs: from 9 s (16 atoms, 2×2×2 k-mesh) to 41 s (32 atoms, 12 k-points) on 4 vCPUs (AMD EPYC), summing to 41 min.", "Our DFT code, r²SCAN single point, 6 runs: from 14 s (28 atoms, 18 k-points) to 30 s (32 atoms, 24 k-points) on 16 vCPUs (AMD EPYC), summing to 2.1 min.", "Our DFT code, r²SCAN DFPT permittivity and Born charges with their ground state (4 atoms, 108 k-points, 864-point k-mesh for the field's response in a reduced basis, 1,176-point k-mesh for the sum of the electric susceptibility): 2.8 min on 4 vCPUs (AMD EPYC).", "phono3py and FourPhonon, phonon Boltzmann transport with three-phonon scattering and randomly sampled four-phonon processes, after a fit of force constants to given forces (4 atoms, 3,249 three-phonon q-points): 2.0 min on 16 vCPUs (AMD EPYC).", "Together these used 4.1 vCPU-hours."]}}